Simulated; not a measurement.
{"formula": "BaFe2IrO6(O2)", "space_group": "C2/m", "property": "Bader charges", "method": {"name": "r²SCAN+U (U = 2.5 eV on Fe), with Bader's analysis of the density", "program": "our DFT code", "known_error": "In our tests on over 100 crystals, our DFT code's and VASP's mean charges of an element differed by 0.01 e in the median, and by about 0.3 e at most, in perchlorates, where our DFT code's match a calculation with all the electrons."}, "notes": ["Sites are numbered by element in the order of the structure's list, and are given only where an element's atoms differ by 0.05 e or more.", "A Bader charge is not an oxidation state: in a salt it's usually smaller, and in an alloy it also counts how the atoms share the space.", "Our own script averages the atoms' charges, and gives any maximum of the density on a bond between two like atoms of a non-metal or metalloid to those atoms.", "Electrons between the atoms, as in an electride, count as an atom's unless the density has a maximum there.", "The values leave out spin–orbit coupling.", "The remaining notes are on the crystal's structure and ground state.", "The ground state's two gaps alone don't show whether spin–orbit coupling has inverted the bands.", "The magnetic orders were compared without spin–orbit coupling, which is strong on Ir, and can change which is lowest.", "r²SCAN+U can choose the wrong magnetic order, or give one to a crystal that really has none."], "caution": "The crystal's structure or ground state is in some doubt; see the notes after the results.", "values": {"mean_charges_e": {"Ba": 1.66, "Fe": 1.87, "Ir": 2.33, "O": -0.97}, "charges_of_unlike_sites_e": {"O1": -1.05, "O2": -0.71, "O3": -1.06}, "mean_basin_volumes_Å3": {"Ba": 24.2, "Fe": 8.9, "Ir": 10.5, "O": 12.9}}, "structure": {"cell": {"a": 6.614, "b": 6.36, "c": 7.417, "beta": 91.72}, "sites": [["Ba", "2a", 0, 0, 0], ["Fe", "4i", 0.4813, 0, 0.6893], ["Ir", "2c", 0, 0, 0.5], ["O", "4i", 0.2901, 0, 0.4925], ["O", "4i", 0.4043, 0, 0.9486], ["O", "8j", 0.0147, 0.203, 0.6918]], "relaxed_in": "r²SCAN+U (U = 2.5 eV on Fe)", "starting_structure": "a calculated one from the Alexandria database"}, "ground_state": {"method": "r²SCAN+U", "program": "our DFT code", "energy_above_hull_meV_per_atom": 153, "magnetic_order": "antiferromagnetic"}, "notes_on_the_results": {"notes": ["The remaining notes are on the crystal's structure and ground state.", "The crystal comes out as a metal with its U, which suits insulators: a U favours moments, and an order of charges or orbitals that would open a gap can be missed."]}, "run_times": {"this_property": ["Our DFT code, r²SCAN+U single point with Bader charges (24 atoms, 288 k-points, spin-polarised): 2.3 min on 16 vCPUs (AMD EPYC)."]}}